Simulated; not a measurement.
{"formula": "Ge5Te6", "space_group": "R-3m", "property": "one free layer's structure and bands, and the energy to peel it off the crystal", "method": {"name": "r²SCAN+rVV10", "program": "dft", "known_error": "In our tests its exfoliation energies lay within the wide scatter of measurements for three crystals and 35% under the one measurement for a fourth, and of gapless layers only graphene has been compared, whose work function it put 0.3 eV too low."}, "notes": ["The layer's values leave out spin–orbit coupling.", "The shortest contact between the crystal's layers is Te–Te.", "The layer was relaxed with about 14 Å of vacuum between its images, keeping its symmetry, and wasn't tested for distortions or unstable vibrations. Its cell is converged to about 0.3% by its stress, with any steps made between relaxations in fixed cells.", "The space group and the ground state are the bulk crystal's, as are the sizes of the errors in the later notes, though their warnings about the method hold for the layer too."], "values": {"exfoliation_energy_meV_per_Å2": 22.3, "exfoliation_energy_meV_per_atom": 29, "layer_band_gap_eV": 0.0, "layer_states_at_fermi_level_per_eV_per_atom": 0.56, "layer_work_function_eV": 4.93, "layer_magnetic_order": "none", "layer_thickness_between_outermost_nuclei_Å": 17.69, "layer_strain_when_freed_percent": -0.3, "layer_spacing_in_the_crystal_Å": 20.7, "shortest_contact_between_layers_Å": 3.91}, "structure": {"free_layer": {"layer_group_in_its_standard_setting": "p-3m1", "cell": {"a": 4.058, "b": 4.058, "gamma": 120.0}, "columns": ["element", "x", "y", "height_Å"], "atoms": [["Ge", 0.6667, 0.3333, -7.373], ["Ge", 0.3333, 0.6667, -3.632], ["Ge", 0.0, 0.0, 0.0], ["Ge", 0.6667, 0.3333, 3.632], ["Ge", 0.3333, 0.6667, 7.373], ["Te", 0.3333, 0.6667, -8.847], ["Te", 0.0, 0.0, -5.195], ["Te", 0.6667, 0.3333, -1.707], ["Te", 0.3333, 0.6667, 1.707], ["Te", 0.0, 0.0, 5.195], ["Te", 0.6667, 0.3333, 8.847]], "relaxed_in": "r²SCAN+rVV10"}, "bulk_crystal": {"cell": {"a": 4.071, "c": 62.093}, "sites": [["Ge", "3a", 0, 0, 0], ["Ge", "6c", 0, 0, 0.2754], ["Ge", "6c", 0, 0, 0.451], ["Te", "6c", 0, 0, 0.0833], ["Te", "6c", 0, 0, 0.1918], ["Te", "6c", 0, 0, 0.3609]], "relaxed_in": "r²SCAN+rVV10", "starting_structure": "a calculated one, made by putting other elements into a structure from the Materials Project or the Crystallography Open Database and relaxing it with the learned potential PET-OMat"}}, "ground_state": {"method": "r²SCAN+rVV10", "program": "dft", "energy_above_hull_meV_per_atom": 24, "magnetic_order": "none"}, "run_times": {"this_property": ["r²SCAN+rVV10 single point, 7 runs (11 atoms): from 8 s (196 k-points, cell with vacuum) to 47 s (784 k-points) on 16 vCPUs (AMD EPYC), summing to 2.3 min.", "r²SCAN+rVV10 relaxation in a fixed cell, 3 runs (11 atoms, 196 k-points, cell with vacuum): from 12 s to 15 s (both of those: 5 steps) on 16 vCPUs (AMD EPYC), summing to 41 s.", "r²SCAN+rVV10 single point with band energies (11 atoms, 196 k-points, bands at 77 k-points, cell with vacuum): 10 s on 16 vCPUs (AMD EPYC).", "Together these used 51 vCPU-minutes."]}}